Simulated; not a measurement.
{"formula": "KLi2MnBr6", "space_group": "P-1", "property": "altermagnetism and spin splitting", "method": {"name": "r²SCAN+U+rVV10 (U = 1.7 eV on Mn)", "program": "dft", "known_error": "Its classing of a given order agreed with a second analysis for all 137 antiferromagnets in our tests, so it is as sure as the calculated order and structure."}, "notes": ["These values belong to the calculated collinear order, which may well not be the real one, and another order would have others.", "The remaining notes are on the crystal's structure and ground state.", "In our tests on five chlorides and bromides, the gap in r²SCAN with a U was up to 1.5 eV too narrow.", "r²SCAN+U+rVV10 can choose the wrong magnetic order, or give one to a crystal that really has none."], "caution": "The crystal's structure or ground state is in some doubt; see the notes after the results.", "structure": {"cell": {"a": 6.522, "b": 6.56, "c": 8.433, "alpha": 69.91, "beta": 66.49, "gamma": 63.19}, "sites": [["K", "1a", 0, 0, 0], ["Li", "2i", 0.1501, 0.1677, 0.4902], ["Mn", "1h", 0.5, 0.5, 0.5], ["Br", "2i", 0.1143, 0.4448, 0.6946], ["Br", "2i", 0.2515, 0.8873, 0.2948], ["Br", "2i", 0.4466, 0.7501, 0.6897]], "relaxed_in": "r²SCAN+U+rVV10 (U = 1.7 eV on Mn)", "starting_structure": "a calculated one from the Alexandria database"}, "values": {"is_altermagnet": false, "largest_spin_moment_within_a_sphere_μB": 4.02}, "ground_state": {"method": "r²SCAN+U+rVV10", "program": "dft", "energy_above_hull_meV_per_atom": 61, "magnetic_order": "antiferromagnetic", "kind_of_order_is_decided_in_this_method": false}, "notes_on_the_results": {"notes": ["In the calculated order, spins are parallel out to 6.52 Å, and opposed in all of the Mn–Mn pairs at 6.56 Å and in all at 6.85 Å. The real crystal's pattern can be another.", "It isn't an altermagnet, since a translation takes one spin's atoms to the other's, which makes the two spins' bands the same at every k-point. None of the orders that were searched is one.", "The remaining notes are on the crystal's structure and ground state.", "The magnetic order is undecided, since the lowest states are too close to rank with confidence.", "The gap depends on the order: in r²SCAN+U+rVV10 and on the same k-points, another state, with a net moment of 4.0 μB per formula unit, has a gap that is 0.13 eV narrower."]}}